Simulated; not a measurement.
{"property": "segregation of a dopant, solute or vacancy to a planar fault", "host": "Si", "host_structure": "diamond-cubic", "fault": "intrinsic stacking fault on (1 1 1)", "guest": "B on a site of Si, neutral, with its carrier, as in a heavily doped crystal", "series": ["Guests on sites of Si at the intrinsic stacking fault on (1 1 1) in diamond-cubic Si"], "definition": "A segregation energy is that of the cell with the guest at a site, less that with it at the reference, 12.2 Å from the fault's middle. A negative one means that the fault binds the guest. The record is for this charge alone, which needn't be the stable one. The dopant's carrier stays in the cell, at 2.6×10²⁰ per cm³, so a shallow one stands for a heavily doped crystal, and not for a lone neutral dopant.", "method": "r²SCAN in VASP 6.6.1, with plane waves and PAW, in a fixed periodic cell of 192 sites, in which the faults lie 25 Å apart and the guest 13.3 Å from its images. The learned potential PET-MAD, which knows no charge, relaxed 24 starts, with the guest or its neighbours pushed off each site. r²SCAN relaxed every atom, from each ideal site, shaken and without symmetry. It took the PAW files Si and B, and our own optimiser moved the atoms. Any Bader charges are critic2's, on VASP's grid, and any moments are within the PAW spheres. The plane waves had a cutoff of 400 eV, with Gaussian smearing of 0.05 eV, and energies are taken to zero width. It was relaxed on 3×3×1 k-points, and its energy is on 5×5×2. Each final structure was run with and without spin, on the coarser mesh, unless it had closed shells and a gap of over 0.4 eV, and the lower state kept. HSE06 and PBEsol repeated the main sites as single points on r²SCAN's structures, at 400 and 400 eV. The structures were scaled by 0.999 for PBEsol, which brings the pure host to that functional's own volume. HSE06 began from r²SCAN's spin, at the one k-point (¼, ¼, ¼) and with a coarser grid for the orbitals, and its energies add r²SCAN's change from those to its own mesh and grid. There is no spin–orbit coupling, and no vibration or temperature. Neighbours are listed out to 2.87 Å, or to 1.22 times the nearest one's distance if that is more. The clean fault's and the perfect crystal's values are from smaller cells, with their own meshes and cutoffs.", "known_errors": "No segregation energy has been checked against a measurement. Wider or longer cells moved ten guests' energies by 0.003 eV (3%) on average, and at most by 0.019. A search with about three times the starts, and harder shakes, changed one of 32 cases drawn at random by over 0.01 eV: an interstitial H, by 0.08. None of those guests had a lone pair. Any checks and tests that are quoted were made in another program, our DFT code, on like cells. On 33 cases in semiconductors, the two programs' segregation energies differed on average by 0.005 eV (2%) in r²SCAN and 0.004 (2%) in HSE06, and at most by 0.04 of 1.5 eV.", "doubts": ["Some of these results are doubtful; see the notes after them."], "segregation_energy_on_the_site_nearest_the_fault's_middle_eV": {"r2SCAN": -0.006, "HSE06": -0.023, "PBEsol": -0.007}, "agreement": "A method is within 0.01 of zero, so the sign is unsure. They span 0.017, or 142% of their mean size.", "lowest_site_near_the_fault": {"height_ang": -3.56, "segregation_energy_eV": {"r2SCAN": -0.035, "HSE06": -0.042, "PBEsol": -0.033}}, "sites": [{"height_ang": -0.4, "segregation_energy_eV": {"r2SCAN": -0.006, "HSE06": -0.023, "PBEsol": -0.007}, "r2SCAN": {"without_the_guest": {"stacking": "hexagonal", "neighbours_ang": "3 Si at 2.358, 1 Si at 2.372"}, "neighbours_ang": "3 Si at 2.088, 1 Si at 2.095", "move_off_the_site_ang": 0.0, "bader_charge_e": -1.1, "segregation_on_the_coarser_mesh_eV": 0.019}}, {"height_ang": -2.77, "segregation_energy_eV": {"r2SCAN": -0.004, "HSE06": -0.018, "PBEsol": -0.004}, "r2SCAN": {"without_the_guest": {"stacking": "hexagonal", "neighbours_ang": "3 Si at 2.357, 1 Si at 2.372"}, "neighbours_ang": "3 Si at 2.088, 1 Si at 2.098", "move_off_the_site_ang": 0.0, "bader_charge_e": -1.1, "segregation_on_the_coarser_mesh_eV": 0.02}}, {"height_ang": -3.56, "segregation_energy_eV": {"r2SCAN": -0.035, "HSE06": -0.042, "PBEsol": -0.033}, "r2SCAN": {"without_the_guest": {"stacking": "cubic", "neighbours_ang": "4 Si at 2.356"}, "neighbours_ang": "1 Si at 2.077, 3 Si at 2.087", "move_off_the_site_ang": 0.0, "bader_charge_e": -1.2, "segregation_on_the_coarser_mesh_eV": -0.013}}, {"height_ang": -5.91, "segregation_energy_eV": {"r2SCAN": -0.027}, "r2SCAN": {"without_the_guest": {"stacking": "cubic", "neighbours_ang": "4 Si at 2.355"}, "neighbours_ang": "1 Si at 2.079, 3 Si at 2.087", "move_off_the_site_ang": 0.0, "bader_charge_e": -1.2, "segregation_on_the_coarser_mesh_eV": -0.01}}, {"height_ang": -9.84, "segregation_energy_eV": {"r2SCAN": -0.004}, "r2SCAN": {"without_the_guest": {"stacking": "cubic", "neighbours_ang": "4 Si at 2.355"}, "neighbours_ang": "1 Si at 2.079, 3 Si at 2.087", "move_off_the_site_ang": 0.0, "bader_charge_e": -1.2, "segregation_on_the_coarser_mesh_eV": -0.003}}, {"height_ang": -12.19, "role": "the reference", "stands_at_eV": 0.0, "r2SCAN": {"without_the_guest": {"stacking": "cubic", "neighbours_ang": "4 Si at 2.355"}, "neighbours_ang": "1 Si at 2.077, 3 Si at 2.087", "move_off_the_site_ang": 0.0, "bader_charge_e": -1.2}}], "relaxation_volume_at_the_reference_from_the_cell's_pressure_r2SCAN_ang3": -18.1, "clean_fault_r2SCAN": {"energy_mJ_per_m2": 55.2, "expansion_along_the_normal_ang": 0.042, "volume_for_each_site_ang3": 20.16}, "perfect_crystal_r2SCAN": {"space_group": "Fd-3m (227)", "unstrained_cell_to_which_the_indices_refer": {"a_ang": 5.44, "b_ang": 5.44, "c_ang": 5.44, "alpha": 90.0, "beta": 90.0, "gamma": 90.0}, "bulk_modulus_at_fixed_shape_and_sites_GPa": 98, "unstrained_gap_on_its_own_denser_mesh_eV": 0.78}, "structures_r2SCAN": {"about": "The atoms are those nearest the guest, in Å from it, with z along the fault's normal.", "cell_ang": [[11.54, -6.663, 0.0], [0.0, 13.325, 0.0], [0.0, 0.0, 25.168]], "at_a_height_of_-0.4_ang": ["B 0.000 0.000 0.000", "Si 0.000 -1.963 0.709", "Si 1.701 0.982 0.708", "Si -1.700 0.982 0.710", "Si 0.002 0.000 -2.095", "Si -1.878 -3.271 0.008", "Si 1.878 -3.271 0.008", "Si -3.772 0.009 0.008", "Si -1.893 3.262 0.008", "Si 1.895 3.263 0.008", "Si 3.773 0.009 0.008", "Si -1.873 1.082 -3.106", "Si 0.001 -2.165 -3.107", "Si 1.876 1.083 -3.107", "Si 1.892 1.093 3.094", "Si 0.001 -2.184 3.095", "Si -1.890 1.092 3.096", "Si 0.001 0.000 3.973"], "at_the_reference": ["B 0.000 0.000 0.000", "Si 0.002 -0.001 2.077", "Si 1.704 0.983 -0.698", "Si 0.001 -1.967 -0.698", "Si -1.703 0.984 -0.698", "Si 0.000 2.164 3.078", "Si -1.874 -1.082 3.078", "Si 1.876 -1.083 3.079", "Si 0.001 -2.188 -3.068", "Si 1.896 1.094 -3.068", "Si -1.894 1.094 -3.069", "Si -1.876 -3.274 -0.013", "Si -3.773 0.011 -0.013", "Si 1.897 3.262 -0.013", "Si -1.896 3.262 -0.013", "Si 3.775 0.012 -0.013", "Si 1.878 -3.274 -0.013"]}, "notes_on_the_results": {"doubts": ["In HSE06 a structure had a closed gap at its one k-point.", "On annealing, donors are measured to lower this fault's energy, and acceptors to leave it unchanged. Like calculations in our DFT code partly miss that: they bind P, As and Sb with their electrons, but also B and Ga with their holes, and they repel ionised P."]}, "run_times": ["r²SCAN relaxation of the perfect crystal, in VASP (2 atoms): 40 s on 16 vCPUs (AMD EPYC).", "r²SCAN relaxation of a fault, with single points of it and of the perfect crystal, in VASP (16 atoms): 158 s on 32 vCPUs (AMD EPYC).", "a search of a guest's sites and forms on the learned potential PET-MAD (192 atoms): 111 s on 16 vCPUs (AMD EPYC).", "r²SCAN runs of the wide cell without a guest, in VASP, 2 runs (192 atoms): 1,842 to 3,780 s each on 32 vCPUs (AMD EPYC).", "r²SCAN relaxation and single point of a guest at one site, in VASP, 6 runs (192 atoms): 10,249 to 26,883 s each on 32 vCPUs (AMD EPYC).", "HSE06 single points on r²SCAN's structures, in VASP, 4 runs (192 atoms): 1,299 to 1,878 s each on 32 vCPUs (AMD EPYC).", "PBEsol search for the perfect crystal's volume, in VASP (2 atoms): 10 s on 16 vCPUs (Intel Xeon).", "PBEsol single points on r²SCAN's structures, in VASP, 4 runs (192 atoms): 4,518 to 5,377 s each on 32 vCPUs (AMD EPYC)."]}